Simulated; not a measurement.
{"material": "amorphous Ga₀.₈Hf₀.₂O₁.₃₇N₀.₁₅ on Si", "family": "amorphous insulators on silicon, germanium and other cubic channels", "design": {"channel": "Si", "host": "Ga", "guest": "Hf", "share": 0.2, "nitrogen": 0.1}, "what": "one periodic stack of amorphous Ga₀.₈Hf₀.₂O₁.₃₇N₀.₁₅ and Si(001), with two interfaces", "formula": "Ga44Hf11N10O89Si88", "method": "A stack is periodic, with two abrupt interfaces on Si(001), and has no native oxide, interlayer, hydrogen or fixed charge. The insulator has just enough extra anions to take the electrons of the faces' cut bonds. The insulator was melted and quenched between the faces by the learned potential PET-MAD, with every mass set to 25 u, under restraints that keep the channel whole, its back bonds free of anions, the anions apart and the film unpolarised. Then r²SCAN relaxed it for up to about eight steps at one k-point, with the channel's inner planes held, and lined up the two sides by the potentials at their atoms. The insulator's edges are medians over 6 cells of the glass alone, which PET-MAD quenched and r²SCAN relaxed. They are from PBE0 with 1/ε∞ of exact exchange, in one snapshot of PET-MAD's zero-point and 300 K vibrations. The channel's edges are HSE06's at r²SCAN's lattice, with the valence edge raised as spin–orbit coupling raises r²SCAN's. The code is our DFT code, but for the channel's lattice and spin–orbit shift and the glass's ε∞, which are VASP's.", "check_against_measurements": {"summary": "This method failed its check, against internal photoemission from one group on 12 channels and photoemission from seven groups on silicon. Between channels, a change in the insulator's conduction edge over the channel's valence edge was 0.68 eV off (root mean square), where 0.5 was allowed and predicting no change gives 0.70. A change of insulator was 0.69 eV off for electrons, against 0.64, and 0.87 for holes, against 0.92. Without silica, both were about twice as far off as predicting no change. Against internal photoemission, the conduction edges of insulators other than silica lay 0.5 eV too low on silicon, on average, and 0.5 eV too high on germanium. Barriers for holes were 0.7 eV too high on average, and Al₂O₃'s and HfO₂'s on silicon 0.9 to 2.3 eV too high. Nine of the alloy channels weren't compared, SiGe among them. The channel's gap, which the barrier for electrons subtracts, is unchecked, as are the density, the permittivity and the bonds.", "properties": {}}, "caveats": ["The potential feels no long-range field, and it sets where the ions near the interface end up, and so the interface's dipole. Melting eight pairs again in r²SCAN moved their mean barriers by up to 0.7 eV, and the standard errors leave that out.", "A stack has a gap if r²SCAN gives it over 0.3 eV at its one k-point. The others are averaged in, and the mean is unsound if they are the majority.", "By our own rule, a cell is partly crystallised if its cations' strongest Bragg peak is over half a perfect crystal's. Glassy ones have 0.15 to 0.4 of it, and some lie between.", "The hybrid's gaps of these glasses can miss those of real films by about 2 eV either way. Silica's is 9.9 eV against a measured 8.9 (Afanas'ev and Stesmans, 2000)."], "this_stack": {"electron_barrier_ev": null, "hole_barrier_ev": null, "r2scan_gap_at_one_k_point_ev": 0.056}, "mean_of_all_stacks": {"electron_barrier_ev": null, "hole_barrier_ev": null, "percent_with_a_gap": 20.0}, "partly_crystallised": false, "strongest_bragg_peak_of_the_cations": 0.245, "mean_atom_of_the_channel_faces": {"bonds_to_insulator_anions": 2.0, "bonds_to_insulator_cations": 0.062, "bonds_along_the_face": 0.0, "share_with_under_four_bonds": 0.0}, "largest_force_left_ev_angstrom": 0.021, "quench_ps": 14.1, "structure_from_learned_potential": {"lattice_angstrom": [[10.88, 0.0, 0.0], [0.0, 10.88, 0.0], [0.0, 0.0, 32.812]], "sites_fractional": [["Si", 0.0164, 0.0358, 0.4105], ["Si", 0.2181, 0.2165, 0.42], ["Si", 0.0164, 0.5208, 0.4155], ["Si", 0.2212, 0.7292, 0.4124], ["Si", 0.5243, 0.0092, 0.4191], ["Si", 0.7302, 0.226, 0.4214], ["Si", 0.5257, 0.5167, 0.4146], ["Si", 0.7328, 0.7282, 0.4207], ["Si", 0.1251, 0.3706, 0.3765], ["Si", 0.372, 0.1167, 0.3779], ["Si", 0.1217, 0.8795, 0.3724], ["Si", 0.3758, 0.6239, 0.3747], ["Si", 0.6291, 0.3704, 0.3753], ["Si", 0.8764, 0.1439, 0.3715], ["Si", 0.6309, 0.8723, 0.376], ["Si", 0.8732, 0.6266, 0.3746], ["Si", 0.003, 0.2596, 0.3305], ["Si", 0.253, 0.9989, 0.3321], ["Si", 0.9965, 0.7517, 0.332], ["Si", 0.2513, 0.4963, 0.3334], ["Si", 0.496, 0.2476, 0.3344], ["Si", 0.7536, 0.002, 0.3334], ["Si", 0.501, 0.752, 0.3332], ["Si", 0.7511, 0.4978, 0.3328], ["Si", 0.125, 0.125, 0.2901], ["Si", 0.375, 0.375, 0.2901], ["Si", 0.125, 0.625, 0.2901], ["Si", 0.375, 0.875, 0.2901], ["Si", 0.625, 0.125, 0.2901], ["Si", 0.875, 0.375, 0.2901], ["Si", 0.625, 0.625, 0.2901], ["Si", 0.875, 0.875, 0.2901], ["Si", 0.0, 0.0, 0.2487], ["Si", 0.25, 0.25, 0.2487], ["Si", 0.0, 0.5, 0.2487], ["Si", 0.25, 0.75, 0.2487], ["Si", 0.5, 0.0, 0.2487], ["Si", 0.75, 0.25, 0.2487], ["Si", 0.5, 0.5, 0.2487], ["Si", 0.75, 0.75, 0.2487], ["Si", 0.125, 0.375, 0.2072], ["Si", 0.375, 0.125, 0.2072], ["Si", 0.125, 0.875, 0.2072], ["Si", 0.375, 0.625, 0.2072], ["Si", 0.625, 0.375, 0.2072], ["Si", 0.875, 0.125, 0.2072], ["Si", 0.625, 0.875, 0.2072], ["Si", 0.875, 0.625, 0.2072], ["Si", 0.0, 0.25, 0.1658], ["Si", 0.25, 0.0, 0.1658], ["Si", 0.0, 0.75, 0.1658], ["Si", 0.25, 0.5, 0.1658], ["Si", 0.5, 0.25, 0.1658], ["Si", 0.75, 0.0, 0.1658], ["Si", 0.5, 0.75, 0.1658], ["Si", 0.75, 0.5, 0.1658], ["Si", 0.125, 0.125, 0.1243], ["Si", 0.375, 0.375, 0.1243], ["Si", 0.125, 0.625, 0.1243], ["Si", 0.375, 0.875, 0.1243], ["Si", 0.625, 0.125, 0.1243], ["Si", 0.875, 0.375, 0.1243], ["Si", 0.625, 0.625, 0.1243], ["Si", 0.875, 0.875, 0.1243], ["Si", 0.9986, 0.9997, 0.0812], ["Si", 0.247, 0.2564, 0.0822], ["Si", 0.002, 0.4988, 0.0808], ["Si", 0.2475, 0.7512, 0.0807], ["Si", 0.4952, 0.0043, 0.0832], ["Si", 0.7504, 0.2495, 0.0806], ["Si", 0.5016, 0.4976, 0.0837], ["Si", 0.7485, 0.7503, 0.0841], ["Si", 0.1264, 0.3767, 0.0362], ["Si", 0.3767, 0.1354, 0.0419], ["Si", 0.1245, 0.8785, 0.0374], ["Si", 0.3755, 0.6181, 0.0424], ["Si", 0.6251, 0.3787, 0.0401], ["Si", 0.8713, 0.1216, 0.0375], ["Si", 0.615, 0.8711, 0.0443], ["Si", 0.8752, 0.6297, 0.0422], ["Si", 0.0175, 0.2269, 0.9959], ["Si", 0.236, 0.0321, 0.9997], ["Si", 0.9751, 0.7692, 0.9975], ["Si", 0.284, 0.4808, 0.9954], ["Si", 0.4904, 0.2677, 0.9963], ["Si", 0.7535, 0.9681, 0.0012], ["Si", 0.5096, 0.7291, 0.0008], ["Si", 0.7266, 0.5315, 0.001], ["Ga", 0.7423, 0.9715, 0.6458], ["O", 0.3231, 0.9995, 0.9607], ["O", 0.6736, 0.1448, 0.8693], ["O", 0.1913, 0.246, 0.877], ["O", 0.6653, 0.7765, 0.5535], ["O", 0.9525, 0.2749, 0.9555], ["Ga", 0.2387, 0.6797, 0.7311], ["O", 0.0377, 0.8554, 0.8276], ["O", 0.5189, 0.6022, 0.6699], ["Ga", 0.3627, 0.3084, 0.6947], ["O", 0.8547, 0.9863, 0.6029], ["N", 0.2579, 0.5543, 0.9511], ["O", 0.1757, 0.6777, 0.5365], ["O", 0.5499, 0.9041, 0.892], ["O", 0.0021, 0.4968, 0.9018], ["O", 0.3453, 0.877, 0.5345], ["Ga", 0.4736, 0.5129, 0.7628], ["Ga", 0.9077, 0.3243, 0.6634], ["O", 0.3236, 0.2687, 0.8083], ["O", 0.197, 0.0518, 0.8078], ["Ga", 0.5423, 0.8161, 0.5884], ["Ga", 0.1511, 0.7213, 0.8379], ["O", 0.6858, 0.1251, 0.7277], ["Hf", 0.7582, 0.9749, 0.7476], ["N", 0.856, 0.8619, 0.9804], ["O", 0.7736, 0.3398, 0.8899], ["O", 0.4853, 0.3484, 0.8781], ["O", 0.4122, 0.6664, 0.7467], ["Hf", 0.1209, 0.9198, 0.7703], ["Ga", 0.0116, 0.8931, 0.6756], ["Ga", 0.6285, 0.2148, 0.6863], ["N", 0.7861, 0.7684, 0.468], ["O", 0.4844, 0.4527, 0.4576], ["Ga", 0.7845, 0.9032, 0.5595], ["Ga", 0.7251, 0.4471, 0.7764], ["O", 0.6083, 0.4471, 0.7335], ["Ga", 0.0004, 0.5937, 0.7783], ["Ga", 0.8674, 0.9156, 0.4798], ["O", 0.3942, 0.1436, 0.7074], ["O", 0.5153, 0.1602, 0.5082], ["O", 0.4837, 0.6273, 0.8861], ["O", 0.5228, 0.8215, 0.8198], ["O", 0.6332, 0.8403, 0.6374], ["O", 0.7727, 0.0169, 0.5175], ["O", 0.1634, 0.8408, 0.7105], ["O", 0.892, 0.766, 0.5478], ["Ga", 0.7575, 0.4231, 0.5672], ["O", 0.3626, 0.5181, 0.8143], ["O", 0.9122, 0.3939, 0.5445], ["O", 0.1229, 0.6229, 0.4271], ["Hf", 0.5798, 0.0092, 0.8393], ["O", 0.6234, 0.0985, 0.6436], ["O", 0.4851, 0.9459, 0.4622], ["O", 0.2829, 0.0962, 0.5165], ["Hf", 0.2199, 0.429, 0.7911], ["Hf", 0.3023, 0.9624, 0.6891], ["O", 0.3765, 0.5019, 0.6096], ["O", 0.4474, 0.411, 0.5402], ["Hf", 0.5104, 0.3709, 0.5985], ["O", 0.2696, 0.7953, 0.4535], ["Ga", 0.025, 0.0653, 0.602], ["Hf", 0.9101, 0.63, 0.6982], ["O", 0.1314, 0.465, 0.5982], ["O", 0.7748, 0.476, 0.9593], ["N", 0.8813, 0.4891, 0.7547], ["Ga", 0.0526, 0.3234, 0.5692], ["Ga", 0.353, 0.2384, 0.8655], ["N", 0.766, 0.264, 0.4713], ["O", 0.0783, 0.299, 0.7929], ["Ga", 0.9377, 0.3227, 0.7616], ["O", 0.957, 0.4769, 0.4583], ["Ga", 0.109, 0.5958, 0.9259], ["Ga", 0.147, 0.4693, 0.6542], ["O", 0.212, 0.7609, 0.7858], ["O", 0.6278, 0.6415, 0.9874], ["O", 0.1824, 0.0768, 0.7307], ["Hf", 0.2741, 0.5192, 0.5584], ["Ga", 0.4878, 0.4946, 0.8512], ["Ga", 0.4869, 0.082, 0.6083], ["O", 0.9476, 0.9876, 0.7643], ["O", 0.5995, 0.5156, 0.8082], ["O", 0.3522, 0.4011, 0.7417], ["O", 0.9785, 0.7417, 0.6579], ["O", 0.6293, 0.115, 0.428], ["Ga", 0.7575, 0.8256, 0.9358], ["Ga", 0.6858, 0.178, 0.5139], ["Ga", 0.6473, 0.4873, 0.6761], ["Ga", 0.5394, 0.5192, 0.5045], ["O", 0.4161, 0.2199, 0.5898], ["N", 0.1106, 0.119, 0.4441], ["Ga", 0.0562, 0.8, 0.5429], ["Hf", 0.3558, 0.2639, 0.5107], ["N", 0.0977, 0.0312, 0.6548], ["Ga", 0.3749, 0.6538, 0.6476], ["Ga", 0.7653, 0.6825, 0.5157], ["O", 0.667, 0.9676, 0.9575], ["Ga", 0.1169, 0.0749, 0.5013], ["O", 0.9648, 0.7301, 0.7472], ["O", 0.4341, 0.0975, 0.8802], ["O", 0.8414, 0.9399, 0.6898], ["O", 0.7979, 0.2952, 0.7965], ["O", 0.6258, 0.6221, 0.4308], ["Ga", 0.5887, 0.7529, 0.6856], ["Hf", 0.484, 0.0224, 0.9346], ["Ga", 0.5849, 0.7536, 0.8688], ["O", 0.8954, 0.9769, 0.4314], ["Ga", 0.4735, 0.8171, 0.7664], ["O", 0.668, 0.4717, 0.6127], ["Ga", 0.9057, 0.9624, 0.8233], ["O", 0.3496, 0.9959, 0.6273], ["Hf", 0.3408, 0.1211, 0.7704], ["O", 0.9651, 0.2441, 0.7111], ["O", 0.3563, 0.9337, 0.7508], ["Ga", 0.81, 0.2253, 0.8483], ["O", 0.7393, 0.7403, 0.8909], ["O", 0.9792, 0.2491, 0.619], ["O", 0.1177, 0.9005, 0.5839], ["O", 0.1451, 0.5389, 0.7462], ["O", 0.3861, 0.3725, 0.9857], ["N", 0.5461, 0.1991, 0.9531], ["O", 0.6666, 0.2777, 0.5627], ["O", 0.0963, 0.5623, 0.8231], ["O", 0.404, 0.8094, 0.6801], ["Ga", 0.1039, 0.1681, 0.6902], ["Ga", 0.1085, 0.1771, 0.8354], ["Ga", 0.2847, 0.8904, 0.5877], ["O", 0.2027, 0.3123, 0.6745], ["O", 0.4997, 0.0862, 0.7933], ["O", 0.9479, 0.1213, 0.846], ["O", 0.4075, 0.6216, 0.52], ["N", 0.7424, 0.9639, 0.8106], ["Ga", 0.3063, 0.7437, 0.5027], ["O", 0.3872, 0.7497, 0.5998], ["O", 0.0269, 0.7066, 0.9572], ["O", 0.1254, 0.1253, 0.9856], ["Ga", 0.3551, 0.6685, 0.9237], ["O", 0.9818, 0.4773, 0.6694], ["O", 0.2075, 0.3613, 0.5356], ["Ga", 0.6198, 0.2691, 0.9067], ["O", 0.0319, 0.9234, 0.5033], ["O", 0.6177, 0.8435, 0.7333], ["Ga", 0.4426, 0.0028, 0.5124], ["O", 0.5079, 0.3301, 0.6644], ["O", 0.4464, 0.7752, 0.9577], ["O", 0.2122, 0.7044, 0.8893], ["O", 0.2373, 0.602, 0.6752], ["Ga", 0.8906, 0.4059, 0.927], ["O", 0.734, 0.6373, 0.6884], ["O", 0.0563, 0.1503, 0.5522], ["O", 0.7457, 0.3391, 0.6759], ["N", 0.7123, 0.5185, 0.5185], ["O", 0.5378, 0.9785, 0.5674], ["Ga", 0.8409, 0.4072, 0.489], ["O", 0.2954, 0.2835, 0.4562]]}, "structure_after_r2scan": {"lattice_angstrom": [[10.88, 0.0, 0.0], [0.0, 10.88, 0.0], [0.0, 0.0, 32.812]], "sites_fractional": [["Si", 0.017, 0.0367, 0.4099], ["Si", 0.2178, 0.2203, 0.4149], ["Si", 0.0173, 0.5217, 0.4149], ["Si", 0.2234, 0.7284, 0.4122], ["Si", 0.5241, 0.0118, 0.4184], ["Si", 0.733, 0.2256, 0.4203], ["Si", 0.5243, 0.5107, 0.4164], ["Si", 0.7296, 0.7246, 0.4215], ["Si", 0.1202, 0.3718, 0.3743], ["Si", 0.3719, 0.1163, 0.3765], ["Si", 0.1206, 0.8777, 0.3733], ["Si", 0.3764, 0.6205, 0.3757], ["Si", 0.6294, 0.3696, 0.3757], ["Si", 0.8755, 0.1418, 0.3706], ["Si", 0.6291, 0.8699, 0.377], ["Si", 0.87, 0.6255, 0.3754], ["Si", 0.0005, 0.2576, 0.3294], ["Si", 0.2511, 0.997, 0.3319], ["Si", 0.9953, 0.7506, 0.3324], ["Si", 0.2509, 0.4964, 0.333], ["Si", 0.4964, 0.2474, 0.3339], ["Si", 0.7518, 0.9993, 0.3333], ["Si", 0.5006, 0.7497, 0.3335], ["Si", 0.7503, 0.4974, 0.3327], ["Si", 0.125, 0.125, 0.2901], ["Si", 0.375, 0.375, 0.2901], ["Si", 0.125, 0.625, 0.2901], ["Si", 0.375, 0.875, 0.2901], ["Si", 0.625, 0.125, 0.2901], ["Si", 0.875, 0.375, 0.2901], ["Si", 0.625, 0.625, 0.2901], ["Si", 0.875, 0.875, 0.2901], ["Si", 0.0, 0.0, 0.2487], ["Si", 0.25, 0.25, 0.2487], ["Si", 0.0, 0.5, 0.2487], ["Si", 0.25, 0.75, 0.2487], ["Si", 0.5, 0.0, 0.2487], ["Si", 0.75, 0.25, 0.2487], ["Si", 0.5, 0.5, 0.2487], ["Si", 0.75, 0.75, 0.2487], ["Si", 0.125, 0.375, 0.2072], ["Si", 0.375, 0.125, 0.2072], ["Si", 0.125, 0.875, 0.2072], ["Si", 0.375, 0.625, 0.2072], ["Si", 0.625, 0.375, 0.2072], ["Si", 0.875, 0.125, 0.2072], ["Si", 0.625, 0.875, 0.2072], ["Si", 0.875, 0.625, 0.2072], ["Si", 0.0, 0.25, 0.1658], ["Si", 0.25, 0.0, 0.1658], ["Si", 0.0, 0.75, 0.1658], ["Si", 0.25, 0.5, 0.1658], ["Si", 0.5, 0.25, 0.1658], ["Si", 0.75, 0.0, 0.1658], ["Si", 0.5, 0.75, 0.1658], ["Si", 0.75, 0.5, 0.1658], ["Si", 0.125, 0.125, 0.1243], ["Si", 0.375, 0.375, 0.1243], ["Si", 0.125, 0.625, 0.1243], ["Si", 0.375, 0.875, 0.1243], ["Si", 0.625, 0.125, 0.1243], ["Si", 0.875, 0.375, 0.1243], ["Si", 0.625, 0.625, 0.1243], ["Si", 0.875, 0.875, 0.1243], ["Si", 0.9998, 0.9987, 0.081], ["Si", 0.249, 0.255, 0.0822], ["Si", 0.0028, 0.4979, 0.0809], ["Si", 0.2491, 0.7502, 0.0809], ["Si", 0.4967, 0.0026, 0.0833], ["Si", 0.7518, 0.2489, 0.0809], ["Si", 0.5026, 0.4968, 0.0839], ["Si", 0.7506, 0.7479, 0.0837], ["Si", 0.1283, 0.376, 0.0363], ["Si", 0.3792, 0.1331, 0.0417], ["Si", 0.1274, 0.8776, 0.0372], ["Si", 0.3771, 0.6169, 0.0423], ["Si", 0.6259, 0.3769, 0.0402], ["Si", 0.8736, 0.1225, 0.0373], ["Si", 0.6168, 0.8706, 0.0441], ["Si", 0.8778, 0.6271, 0.041], ["Si", 0.0223, 0.226, 0.9963], ["Si", 0.2383, 0.0312, 0.9998], ["Si", 0.9795, 0.7682, 0.9977], ["Si", 0.2866, 0.4775, 0.9965], ["Si", 0.4915, 0.2667, 0.9968], ["Si", 0.7562, 0.9682, 0.0017], ["Si", 0.5149, 0.7263, 0.0013], ["Si", 0.7281, 0.5273, 0.0009], ["Ga", 0.7566, 0.9704, 0.6466], ["O", 0.3245, 0.9969, 0.9602], ["O", 0.6832, 0.1388, 0.8701], ["O", 0.204, 0.2609, 0.8722], ["O", 0.6808, 0.7787, 0.5553], ["O", 0.9611, 0.275, 0.9549], ["Ga", 0.2515, 0.6736, 0.7313], ["O", 0.0491, 0.8496, 0.8272], ["O", 0.5323, 0.6026, 0.669], ["Ga", 0.3778, 0.3056, 0.6948], ["O", 0.8691, 0.9866, 0.6038], ["N", 0.2589, 0.5528, 0.952], ["O", 0.1908, 0.6824, 0.5366], ["O", 0.5495, 0.9006, 0.892], ["O", 0.0023, 0.5005, 0.9018], ["O", 0.3423, 0.8922, 0.5332], ["Ga", 0.4862, 0.5081, 0.7639], ["Ga", 0.9221, 0.3211, 0.6634], ["O", 0.3445, 0.2629, 0.8072], ["O", 0.2089, 0.0479, 0.8081], ["Ga", 0.5547, 0.8198, 0.5886], ["Ga", 0.1624, 0.7156, 0.8382], ["O", 0.6987, 0.1248, 0.7283], ["Hf", 0.7677, 0.9728, 0.7483], ["N", 0.8597, 0.8623, 0.9816], ["O", 0.7836, 0.3341, 0.8898], ["O", 0.4999, 0.344, 0.878], ["O", 0.4245, 0.6614, 0.7473], ["Hf", 0.1327, 0.9146, 0.7707], ["Ga", 0.0236, 0.8906, 0.6753], ["Ga", 0.6445, 0.2151, 0.6865], ["N", 0.7897, 0.7701, 0.4679], ["O", 0.4884, 0.4419, 0.4609], ["Ga", 0.7995, 0.9055, 0.56], ["Ga", 0.7383, 0.442, 0.7769], ["O", 0.6222, 0.4471, 0.7341], ["Ga", 0.0141, 0.5846, 0.7779], ["Ga", 0.8733, 0.9164, 0.4799], ["O", 0.4063, 0.1397, 0.7075], ["O", 0.5233, 0.1705, 0.5075], ["O", 0.4888, 0.6231, 0.887], ["O", 0.5366, 0.8146, 0.82], ["O", 0.6446, 0.8413, 0.6381], ["O", 0.7814, 0.019, 0.5185], ["O", 0.1737, 0.8365, 0.7105], ["O", 0.9069, 0.7709, 0.5458], ["Ga", 0.7693, 0.423, 0.5675], ["O", 0.3758, 0.5115, 0.8152], ["O", 0.9226, 0.3904, 0.5442], ["O", 0.1239, 0.6232, 0.4264], ["Hf", 0.5893, 0.0031, 0.8406], ["O", 0.6382, 0.097, 0.6445], ["O", 0.4852, 0.9519, 0.4622], ["O", 0.2947, 0.1202, 0.5094], ["Hf", 0.2335, 0.4225, 0.7921], ["Hf", 0.3138, 0.9584, 0.6893], ["O", 0.3872, 0.5037, 0.6095], ["O", 0.46, 0.4165, 0.5405], ["Hf", 0.5225, 0.371, 0.5978], ["O", 0.2728, 0.7943, 0.4533], ["Ga", 0.0393, 0.0665, 0.6021], ["Hf", 0.9233, 0.6251, 0.6978], ["O", 0.1476, 0.4561, 0.597], ["O", 0.7705, 0.4667, 0.9586], ["N", 0.8943, 0.4813, 0.7545], ["Ga", 0.0646, 0.3224, 0.5683], ["Ga", 0.3672, 0.2371, 0.8653], ["N", 0.77, 0.266, 0.4703], ["O", 0.0931, 0.2914, 0.7911], ["Ga", 0.9491, 0.3152, 0.7617], ["O", 0.9621, 0.4805, 0.4587], ["Ga", 0.1116, 0.5961, 0.9268], ["Ga", 0.1627, 0.4642, 0.6533], ["O", 0.2236, 0.7551, 0.7858], ["O", 0.6318, 0.6391, 0.9864], ["O", 0.1955, 0.0718, 0.7311], ["Hf", 0.2887, 0.5228, 0.557], ["Ga", 0.5018, 0.4913, 0.8523], ["Ga", 0.4991, 0.0806, 0.6104], ["O", 0.9597, 0.982, 0.7645], ["O", 0.6127, 0.5092, 0.8089], ["O", 0.3653, 0.3978, 0.7419], ["O", 0.9889, 0.7393, 0.658], ["O", 0.6293, 0.1175, 0.4274], ["Ga", 0.7647, 0.8217, 0.9375], ["Ga", 0.6937, 0.1795, 0.5135], ["Ga", 0.6575, 0.4847, 0.6762], ["Ga", 0.5544, 0.5258, 0.5044], ["O", 0.4284, 0.222, 0.5969], ["N", 0.1151, 0.1233, 0.4412], ["Ga", 0.0714, 0.8064, 0.5411], ["Hf", 0.3718, 0.2883, 0.4999], ["N", 0.1094, 0.0291, 0.6552], ["Ga", 0.3873, 0.6521, 0.6467], ["Ga", 0.7777, 0.6846, 0.5162], ["O", 0.6708, 0.966, 0.9573], ["Ga", 0.1294, 0.0828, 0.4983], ["O", 0.9781, 0.7218, 0.7472], ["O", 0.4415, 0.0937, 0.8796], ["O", 0.854, 0.9368, 0.6908], ["O", 0.8104, 0.289, 0.797], ["O", 0.6223, 0.6177, 0.4351], ["Ga", 0.6017, 0.7509, 0.6856], ["Hf", 0.4877, 0.0185, 0.936], ["Ga", 0.5897, 0.7498, 0.871], ["O", 0.8946, 0.9922, 0.4337], ["Ga", 0.4846, 0.8125, 0.7672], ["O", 0.6804, 0.471, 0.6133], ["Ga", 0.9178, 0.9578, 0.8236], ["O", 0.3599, 0.9936, 0.6283], ["Hf", 0.3549, 0.115, 0.7704], ["O", 0.9785, 0.2399, 0.7108], ["O", 0.3661, 0.9267, 0.751], ["Ga", 0.8193, 0.2188, 0.8491], ["O", 0.7457, 0.7431, 0.891], ["O", 0.992, 0.2465, 0.6187], ["O", 0.128, 0.9017, 0.5844], ["O", 0.1601, 0.5321, 0.7465], ["O", 0.387, 0.3696, 0.9845], ["N", 0.5481, 0.1962, 0.9533], ["O", 0.6758, 0.2794, 0.5625], ["O", 0.1099, 0.5561, 0.823], ["O", 0.4138, 0.8052, 0.68], ["Ga", 0.1187, 0.1649, 0.6907], ["Ga", 0.1198, 0.1736, 0.835], ["Ga", 0.2955, 0.8918, 0.5878], ["O", 0.2176, 0.3087, 0.6744], ["O", 0.5124, 0.0702, 0.7924], ["O", 0.9603, 0.1175, 0.8456], ["O", 0.4232, 0.6297, 0.5191], ["N", 0.7544, 0.9629, 0.811], ["Ga", 0.3209, 0.752, 0.5024], ["O", 0.3991, 0.7519, 0.5987], ["O", 0.0272, 0.7115, 0.9554], ["O", 0.1294, 0.1246, 0.9843], ["Ga", 0.3591, 0.6646, 0.9254], ["O", 0.9973, 0.474, 0.6685], ["O", 0.2255, 0.3728, 0.5299], ["Ga", 0.6316, 0.2639, 0.9086], ["O", 0.0427, 0.9303, 0.5024], ["O", 0.628, 0.8414, 0.7336], ["Ga", 0.4419, 0.0182, 0.5112], ["O", 0.5248, 0.3339, 0.6663], ["O", 0.4522, 0.7733, 0.9577], ["O", 0.2203, 0.7013, 0.8894], ["O", 0.2489, 0.5994, 0.6744], ["Ga", 0.8953, 0.4056, 0.928], ["O", 0.7472, 0.6348, 0.6887], ["O", 0.0746, 0.1524, 0.5521], ["O", 0.7612, 0.3386, 0.6762], ["N", 0.7253, 0.5199, 0.5189], ["O", 0.5408, 0.9805, 0.5675], ["Ga", 0.8477, 0.4067, 0.4885], ["O", 0.2954, 0.3014, 0.4476]]}, "definitions": "The barrier for holes is the channel's valence edge less the insulator's, and that for electrons is the insulator's conduction edge less the channel's. By our own rule, the glass's valence edge passes over one filled level for every 20 anions, which in oxides usually puts it 0.2 to 0.7 eV under the highest, and with nitrogen can put it further. Its conduction edge passes over up to as many empty levels that are spread over fewer than ten atoms.", "notes_on_the_results": {"why_null": "Most of this design's stacks have no gap, so charge can cross their interfaces and pin the line-up. The mean barriers are left null, as are those of each stack with no gap."}, "run_times": ["r²SCAN and HSE06 on the channel's crystal in our DFT code (8 atoms): 26 s on 16 vCPUs (Intel Xeon).", "melt, quench and vibrations of the glass with PET-MAD, 6 runs (116 atoms): 2,248 to 2,426 s each on 4 vCPUs (AMD EPYC).", "r²SCAN relaxation of the glass in our DFT code, 6 runs (116 atoms): 146 to 1,427 s each on 16 vCPUs (AMD EPYC, Intel Xeon).", "levels of the glass in our DFT code, once with HSE06 and twice with dielectric-dependent PBE0, 6 runs (116 atoms): 472 to 779 s each on 16 vCPUs (AMD EPYC, Intel Xeon).", "melt and quench of the insulator on the channel with PET-MAD, 10 runs (242 atoms): 514 to 1,281 s each on 16 vCPUs (AMD EPYC, Intel Xeon).", "r²SCAN relaxation of the stack in our DFT code, 10 runs (242 atoms): 130 to 338 s each on 16 vCPUs (AMD EPYC, Intel Xeon)."]}